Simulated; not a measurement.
{"formula": "CoRh4Zn2Sn", "space_group": "P4/mmm", "property": "plasma frequency and Fermi velocity", "method": {"name": "r²SCAN", "program": "The DFT code and BoltzTraP2 26.3.1", "known_error": "In our tests on 28 metals, its plasma frequencies missed the measured ones by 13% in the median and were mostly too high, most of all in the magnets Fe and FeSn, at 1.7 and 2.6 times the measured."}, "notes": ["BoltzTraP2 interpolated the bands from 432 irreducible k-points. The sums over the Fermi surface are at 300 K, without spin–orbit coupling. The plasma frequency is Drude's, unscreened. All electrons are taken to have one mean free path λ, which isn't calculated. Correlations that make electrons heavier are left out.", "These are the figures of the magnetic order that is given, and can change much with that order.", "The remaining notes are on the crystal's structure and ground state.", "r²SCAN puts the magnetic metals Cr, Fe and Co too low in energy beside many of their compounds, so one that has been made can seem unstable, most of all where that element is among its competing phases.", "r²SCAN can give a metal moments that are too large, or that the real one lacks, and can choose the wrong order."], "values": {"plasma_frequency_eV": 3.98, "rms_fermi_velocity_1e5_m_per_s": 5.63, "resistivity_times_mean_free_path_1e-16_ohm_m2": 21.1, "lowest_plasma_frequency_eV": 3.79, "highest_plasma_frequency_eV": 4.08, "resistivity_times_mean_free_path_along_best_axis_1e-16_ohm_m2": 19.1, "resistivity_times_mean_free_path_along_worst_axis_1e-16_ohm_m2": 26.5, "spin_polarisation_of_current_percent": 47}, "structure": {"cell": {"a": 4.305, "c": 6.042}, "sites": [["Co", "1a", 0, 0, 0], ["Rh", "4i", 0, 0.5, 0.2421], ["Zn", "1b", 0, 0, 0.5], ["Zn", "1c", 0.5, 0.5, 0], ["Sn", "1d", 0.5, 0.5, 0.5]], "relaxed_in": "r²SCAN", "starting_structure": "a calculated one from the Open Quantum Materials Database"}, "ground_state": {"method": "r²SCAN", "program": "dft", "energy_above_hull_meV_per_atom": 53, "magnetic_order": "ferromagnetic"}, "notes_on_the_results": {"notes": ["The plasma frequency is 4.08 eV in the ab plane and 3.79 along c, with a root mean square of 3.98.", "The resistivity times λ is 19.1 × 10⁻¹⁶ Ω m² in the ab plane and 26.5 along c, with a harmonic mean of 21.1.", "The mean plasma frequency is 3.42 eV for the majority spin and 2.05 eV for the minority spin, which add in squares. In these sums the two spins have 0.09 and 0.18 states per eV and atom, with root-mean-square velocities of 8.38 and 3.54 × 10⁵ m/s. With one relaxation time, the current's spin polarisation is 47%, in favour of the majority spin."]}, "run_times": {"this_property": ["r²SCAN single point with band energies, 5 runs (8 atoms, 784 k-points, spin-polarised): from 21 s (bands at 432 k-points) to 49 s (bands at 320 k-points) on 16 vCPUs (Intel Xeon), summing to 2.5 min.", "BoltzTraP2, band interpolation and Boltzmann transport, 3 runs (8 atoms, 15 bands): from 18 s (75 irreducible k-points) to 25 s (432 irreducible k-points) on 4 vCPUs (AMD EPYC), summing to 65 s.", "Together these used 45 vCPU-minutes."]}}